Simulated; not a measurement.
{"formula": "Ti5Ir4In", "space_group": "P4/mmm", "property": "optical response and colour of a metal", "method": {"name": "r²SCAN", "program": "dft", "known_error": "In our tests on 21 metals, its reflectance near 633 nm missed the measured one by 4 percentage points in the median, but by 19 to 28 in copper, TiN and AuAl₂, and in an earlier test by 38 in VN."}, "notes": ["The spectrum is that of independent particles, without local fields or spin–orbit coupling. The free electrons' damping isn't calculated, but taken as 0.1 eV. The transitions between bands are smeared by 0.1 eV, and their lifetimes, which would smooth peaks and dips, are left out.", "A reflectance is a flat surface's at normal incidence, and the colour is that of its mirror reflection in daylight. They and ε are means over polarisations. The film is free-standing and has that mean ε, and the sunlight is AM1.5G. The sphere is far smaller than the wavelength, and a value for a range is a mean over photon energy.", "These are the figures of the magnetic order that is given, and can change much with that order. The plasma energy and colour can be far off if the moments are false.", "The lowest plasmon is taken as the first energy at which ε₁ rises through zero with an ε₂ under 2, or under 5 if that zero is sharp. The strongest peak of energy loss can lie far higher. Over 8 eV ε₁ often grazes zero, so the plasmon can be many eV wide, and another zero could have counted. Its energy hasn't been tested against measurement.", "The remaining notes are on the crystal's structure and ground state.", "r²SCAN can give a metal moments that are too large, or that the real one lacks, and can choose the wrong order."], "values": {"unscreened_plasma_energy_of_free_electrons_eV": 3.55, "least_unscreened_plasma_energy_over_polarisations_eV": 2.43, "polarisation_of_plasmon_and_onset": "across c", "lowest_plasmon_eV": 12.98, "interband_onset_eV": null, "reflectance_percent": {"450 nm": 55, "550 nm": 56, "633 nm": 52, "650 nm": 52}, "permittivity_at_633_nm": {"ε1": 15, "ε2": 25}, "interband_ε2": {"0.5 eV": 53, "0.75 eV": 37, "1 eV": 26, "1.25 eV": 20, "1.5 eV": 26, "2 eV": 26, "3 eV": 22, "5 eV": 15}, "colour_CIELAB": {"L*": 79, "a*": -2, "b*": 0, "C*": 2}, "sunlight_absorbed_by_an_opaque_piece_percent": 45, "daylight_through_a_10_nm_film_percent": 14, "width_of_hyperbolic_range_eV": 0.0, "absorption_of_a_small_sphere_in_water_um2_per_um3": {"400 to 700 nm": 8.7, "700 to 1350 nm": 3.9}, "mean_interband_ε2_from_800_to_2500_nm": 30}, "structure": {"cell": {"a": 2.934, "c": 18.354}, "sites": [["Ti", "1a", 0, 0, 0], ["Ti", "2g", 0, 0, 0.1892], ["Ti", "2g", 0, 0, 0.3764], ["Ir", "2h", 0.5, 0.5, 0.1002], ["Ir", "2h", 0.5, 0.5, 0.2797], ["In", "1d", 0.5, 0.5, 0.5]], "relaxed_in": "r²SCAN", "starting_structure": "a calculated one from the Alexandria database"}, "ground_state": {"method": "r²SCAN", "program": "dft", "energy_above_hull_meV_per_atom": 22, "magnetic_order": "ferrimagnetic", "kind_of_order_is_decided_in_this_method": false}, "notes_on_the_results": {"notes": ["The free electrons' plasma energy is 3.55 eV (4.0 across c and 2.4 along c). The plasmon is given for light polarised across c, where the crystal conducts best. That polarisation's ε₁ first rises through zero at 0.76 eV, but with an ε₂ of 18 that is too damped to count as a plasmon. The lowest zero that is sharp, or has little loss, is the plasmon at 12.98 eV.", "Up to 8 eV, the mean ε₂ of the transitions between bands has a local peak of 31 at 2.2 eV. For light polarised across c, the ε₂ of the transitions between bands is already over 1 at 0.3 eV, the lowest energy that is looked at, so no onset is given. A clear window, in which it stays under 1 just above the plasmon, is looked for only where the plasmon lies under 5 eV.", "At 633 nm, depending on the polarisation, it reflects 55% across c and 47% along c, a contrast of 8 points.", "The absorption of a small sphere of it in water has no strong, clear peak between 0.5 and 5 eV, but rises to 35 μm² per μm³ by 5 eV. The sphere's plasmon needs ε₁ near −3.5 and a small ε₂.", "From 2.62 eV to 4.08 eV, ε₁ is negative for one polarisation and positive for another, and that is the widest of several such stretches. But to count as hyperbolic it has to be larger in size than ε₂ in both, and no such range is 0.05 eV wide. Within that stretch it comes nearest at 3.51 eV, where ε is −4.2 + 19i across c and 5.6 + 24i along c."]}, "run_times": {"this_property": ["r²SCAN single point with independent-particle optics (10 atoms, 576 k-points, 288-point k-mesh for the optics, 166 bands, k·p interpolation between the k-points, spin-polarised): 1.9 min on 16 vCPUs (AMD EPYC)."]}}